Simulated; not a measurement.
{"formula": "MnRhO4", "space_group": "Cmmm", "property": "magnetic ground state among collinear orders", "method": {"name": "r²SCAN+U (U = 1.7 eV on Mn)", "program": "dft", "known_error": "On oxides and halides with a U in our tests, it told rightly whether a magnet has a net moment or is an antiferromagnet in 158 of 184, missed measured ordered moments by 0.3 μB on average, and gave an order to 10 of 11 that really have none. Its competing phases and elements may have used any of our builds. Put on one zero, their energies agreed within 0.13 meV per atom in nine of ten, but about one magnetic run in fifty ended in another state."}, "notes": ["The moments are spins alone, and a site's is that within a sphere whose radius is about 0.4 of its atom's shortest bond. That holds only a third to three quarters of a 4d or 5d ion's spin.", "A label such as O1 counts that element's sites, in the structure's order.", "The polarisation is averaged over about 0.1 eV.", "Moments that are too large can reverse the polarisation's sign, as they do in iron."], "caution": "Some of these results are doubtful; see the notes after them.", "structure": {"cell": {"a": 6.307, "b": 6.304, "c": 2.983}, "sites": [["Mn", "2a", 0, 0, 0], ["Rh", "2c", 0.5, 0, 0.5], ["O", "4h", 0.1882, 0, 0.5], ["O", "4i", 0, 0.2998, 0]], "relaxed_in": "r²SCAN+U (U = 1.7 eV on Mn)", "starting_structure": "a calculated one, made by putting other elements into a structure from the Materials Project or the Crystallography Open Database and relaxing it with the learned potential PET-OMat"}, "values": {"magnetic_order": "ferrimagnetic", "kind_of_order_is_decided_in_this_method": true, "net_moment_μB_per_formula_unit": 2.09, "magnetisation_T": 0.41, "site_moments_μB": {"Mn": 2.62, "Rh": -0.41, "O1": -0.04, "O2": -0.15}, "spin_polarisation_at_fermi_level_percent": 64, "list_of_orders": [{"order": "parallel spins on Mn with Rh opposed", "energy_meV_per_magnetic_atom": 0}, {"order": "spins opposed in none of the Mn–Mn pairs at 2.98 Å and all at 4.46 Å", "energy_meV_per_magnetic_atom": 14.4}, {"order": "spins opposed in all of the Mn–Mn pairs at 2.98 Å and half at 4.46 Å (no moment on Rh)", "energy_meV_per_magnetic_atom": 16.9}, {"order": "spins opposed in half of the Mn–Mn pairs at 2.98 Å and none at 4.46 Å (0.4 μB on only half of the Rh)", "energy_meV_per_magnetic_atom": 28}]}, "ground_state": {"method": "r²SCAN+U", "program": "dft", "energy_above_hull_meV_per_atom": 35}, "notes_on_the_results": {"notes": ["By their coarse meshes of k-points, the list's energies can be several meV off.", "Another structure of this formula, one from Alexandria in space group I4_1md, lies 14 meV per atom below the crystal.", "This is the lowest state found from 17 collinear starts. The list's distances and energies, per Mn, are from rougher runs with fewer k-points, on the structure relaxed from parallel spins. With the two compared states relaxed and with the full k-points, the best other state whose large spins aren't parallel lies 13.2 meV per Mn higher. The list leaves out further states, from +29 up.", "By our own fit to the orders' energies, the couplings compete. So a non-collinear order, which this search leaves out, may be lower.", "The electrons with a U may settle in several states, and this is the lowest that a search found in this cell.", "It isn't a half-metal: the minority spin has a gap of 0.52 eV, but the Fermi level lies 0.25 eV below it.", "The crystal comes out as a metal with its U, which suits insulators: a U favours moments, and an order of charges or orbitals that would open a gap can be missed.", "The ground state leaves out spin–orbit coupling, which is strong on Rh, and can change or remove the moments, and with them the order and any gap."]}}